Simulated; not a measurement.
{"formula": "C18H20N4O4", "space_group": "P1", "property": "relaxed structure and formation energy", "method": {"name": "r²SCAN+rVV10", "program": "dft", "known_error": "On molecular and organic crystals with hydrogen in our tests, none with a Hubbard U, it put 14 formation energies 0.1 eV per atom below their measured enthalpies, and made volumes 5% too small, on average. Its competing phases and elements may have used any of our builds. Put on one zero, their energies agreed within 0.13 meV per atom in nine of ten, but about one magnetic run in fifty ended in another state."}, "notes": ["The hull is built from a list of measured and predicted phases of these elements, in the same method. Most of those were relaxed by a learned potential and then loosely by DFT, which in a few left the potential's cell as it was.", "The formation energy leaves out zero-point energy, which matters with so much hydrogen, and in our tests those of compounds rich in N–H bonds lay 0.06 to 0.19 eV per atom below their measured enthalpies.", "The cohesive energy is relative to free atoms, and not to free molecules.", "An organic compound can lie far above the hull and still keep, since its bonds change only over high barriers.", "The groups are judged by their atoms' distances, and leave out bonds to metals.", "A label such as C1 counts that element's sites, in the structure's order.", "The formation energy is relative to graphite, H₂ molecules, O₂ molecules and N₂ molecules.", "Our list of phases has no other structure of this formula, so none was compared.", "In a crystal of molecules, the gap in r²SCAN+rVV10 was typically 35 to 45% narrower than by G₀W₀ in our tests."], "structure": {"cell": {"a": 5.161, "b": 7.648, "c": 10.388, "alpha": 81.66, "beta": 81.84, "gamma": 89.24}, "sites": [["C", "1a", 0, 0, 0], ["C", "1a", 0.0248, 0.9344, 0.2693], ["C", "1a", 0.2009, 0.0764, 0.0506], ["C", "1a", 0.2124, 0.0448, 0.1835], ["C", "1a", 0.2349, 0.9502, 0.4686], ["C", "1a", 0.2306, 0.8266, 0.5981], ["C", "1a", 0.3129, 0.5662, 0.0753], ["C", "1a", 0.3722, 0.4313, 0.2994], ["C", "1a", 0.3934, 0.6037, 0.941], ["C", "1a", 0.4684, 0.4633, 0.1559], ["C", "1a", 0.4864, 0.3775, 0.5225], ["C", "1a", 0.4904, 0.5648, 0.557], ["C", "1a", 0.6283, 0.5363, 0.8858], ["C", "1a", 0.6745, 0.2584, 0.5926], ["C", "1a", 0.7032, 0.3946, 0.1003], ["C", "1a", 0.7809, 0.4303, 0.9654], ["C", "1a", 0.8123, 0.8901, 0.0826], ["C", "1a", 0.8248, 0.8577, 0.2148], ["H", "1a", 0.0451, 0.8398, 0.6607], ["H", "1a", 0.095, 0.5792, 0.5648], ["H", "1a", 0.1308, 0.6174, 0.1198], ["H", "1a", 0.2087, 0.0859, 0.4898], ["H", "1a", 0.2731, 0.6861, 0.8795], ["H", "1a", 0.2877, 0.325, 0.5478], ["H", "1a", 0.3456, 0.1602, -0.0149], ["H", "1a", 0.368, 0.1043, 0.2222], ["H", "1a", 0.3892, 0.8625, 0.6485], ["H", "1a", 0.4253, 0.9436, 0.4078], ["H", "1a", 0.6192, 0.2464, 0.6986], ["H", "1a", 0.6935, 0.5675, 0.7812], ["H", "1a", 0.6605, 0.831, 0.0409], ["H", "1a", 0.6712, 0.1262, 0.565], ["H", "1a", 0.6831, 0.7696, 0.279], ["H", "1a", 0.7495, 0.4086, 0.3446], ["H", "1a", 0.8253, 0.3121, 0.1608], ["H", "1a", 0.8734, 0.3104, 0.5666], ["H", "1a", 0.89, 0.8149, 0.453], ["H", "1a", 0.9629, 0.3772, 0.922], ["O", "1a", 0.1368, 0.4403, 0.3426], ["O", "1a", 0.1449, 0.1335, 0.7894], ["O", "1a", 0.7009, 0.6397, 0.5603], ["O", "1a", 0.8008, 0.9632, 0.8221], ["N", "1a", 0.0291, 0.8997, 0.3998], ["N", "1a", 0.2587, 0.6425, 0.5784], ["N", "1a", 0.5557, 0.3923, 0.3801], ["N", "1a", 0.9812, 0.0343, 0.8629]], "relaxed_in": "r²SCAN+rVV10", "before_relaxation": {"source": "a measured one from the Crystallography Open Database", "space_group": "P1", "cell": {"a": 5.189, "b": 7.915, "c": 10.643, "alpha": 80.74, "beta": 82.34, "gamma": 88.94}, "sites": [["C", "1a", 0, 0, 0], ["C", "1a", 0.0036, 0.9305, 0.267], ["C", "1a", 0.1885, 0.0722, 0.0542], ["C", "1a", 0.1931, 0.0404, 0.1836], ["C", "1a", 0.2087, 0.9327, 0.4652], ["C", "1a", 0.2197, 0.8083, 0.5908], ["C", "1a", 0.3078, 0.564, 0.0724], ["C", "1a", 0.3663, 0.4297, 0.2937], ["C", "1a", 0.3825, 0.5976, 0.9412], ["C", "1a", 0.457, 0.4616, 0.1526], ["C", "1a", 0.4767, 0.3711, 0.5164], ["C", "1a", 0.4814, 0.5525, 0.551], ["C", "1a", 0.6075, 0.5326, 0.8859], ["C", "1a", 0.6716, 0.2552, 0.5833], ["C", "1a", 0.6841, 0.3913, 0.0982], ["C", "1a", 0.7603, 0.4273, 0.9662], ["C", "1a", 0.8107, 0.8897, 0.079], ["C", "1a", 0.8265, 0.8553, 0.2104], ["H", "1a", 0.0568, 0.8179, 0.6492], ["H", "1a", 0.1124, 0.5698, 0.5708], ["H", "1a", 0.1512, 0.6121, 0.1082], ["H", "1a", 0.1757, 0.0497, 0.4852], ["H", "1a", 0.2753, 0.6674, 0.8884], ["H", "1a", 0.298, 0.3214, 0.5414], ["H", "1a", 0.3165, 0.1449, 0.0009], ["H", "1a", 0.3243, 0.0918, 0.2193], ["H", "1a", 0.3656, 0.8414, 0.633], ["H", "1a", 0.3795, 0.9336, 0.4111], ["H", "1a", 0.6182, 0.2379, 0.6763], ["H", "1a", 0.6592, 0.5576, 0.7958], ["H", "1a", 0.6771, 0.8406, 0.0434], ["H", "1a", 0.678, 0.1445, 0.553], ["H", "1a", 0.7074, 0.7755, 0.263], ["H", "1a", 0.7081, 0.381, 0.3426], ["H", "1a", 0.7876, 0.3186, 0.1512], ["H", "1a", 0.8442, 0.3087, 0.5637], ["H", "1a", 0.8842, 0.8318, 0.4427], ["H", "1a", 0.9173, 0.3803, 0.9299], ["O", "1a", 0.1323, 0.4361, 0.3355], ["O", "1a", 0.147, 0.1307, 0.7935], ["O", "1a", 0.6868, 0.6265, 0.5573], ["O", "1a", 0.8218, 0.9627, 0.8194], ["N", "1a", 0.0171, 0.8896, 0.3968], ["N", "1a", 0.2538, 0.6296, 0.5705], ["N", "1a", 0.545, 0.3929, 0.3751], ["N", "1a", 0.9882, 0.0339, 0.8641]]}}, "values": {"formation_energy_eV_per_atom": -0.183, "energy_above_hull_meV_per_atom": 228, "cohesive_energy_eV_per_atom": 4.88, "band_gap_eV": 2.24, "gap_is_direct": false, "least_direct_gap_eV": 2.39, "density_g_per_cm3": 1.47, "volume_Å3_per_atom": 8.73, "magnetic_order": "none", "covalent_groups_of_non_metals_per_formula_unit": {"C18H20N4O4": 1}, "dimensions_of_bonding": 0, "is_polar": true, "nearest_neighbours_Å": {"H–N": 1.02, "C–H": 1.08, "C–O": 1.24, "O–N": 1.24, "C–N": 1.33, "C–C": 1.37}, "neighbours": {"C1 and C2": "2 C at 1.40 to 1.42 Å and 1 N at 1.35 to 1.43 Å", "C3, C4, C7, C9, C13, C15, C16, C17 and C18": "1 H at 1.08 to 1.09 Å and 2 C at 1.37 to 1.42 Å (C–C–C 120 to 121°)", "C5 and C6": "2 H at 1.09 to 1.10 Å (108 to 109° apart), 1 N at 1.45 Å and 1 C at 1.53 Å (N–C–C 110 to 112°)", "C8 and C12": "1 O at 1.24 Å, 1 N at 1.33 to 1.35 Å and 1 C at 1.49 to 1.53 Å", "C10": "3 C (2 at 1.40 and 1 at 1.49 Å)", "C11": "1 H at 1.09 Å, 1 N at 1.46 Å and 2 C at 1.51 and 1.53 Å", "C14": "3 H at 1.09 Å and 1 C at 1.51 Å", "H1, H3, H4, H5, H6, H7, H8, H9, H10, H11, H12, H13, H14, H15, H17, H18 and H20": "1 C at 1.08 to 1.10 Å", "H2 and H16": "1 N at 1.02 Å, facing 1 O at 2.01 to 2.09 Å (N–H···O 137 to 160°)", "H19": "1 N at 1.02 Å, facing 1 O at 1.81 Å (N–H···O 168°)", "O1 and O3": "1 C at 1.24 Å", "O2 and O4": "1 N at 1.24 Å", "N1, N2 and N3": "1 H at 1.02 Å and 2 C at 1.33 to 1.46 Å (C–N–C 121 to 126°)", "N4": "2 O at 1.24 Å (123° apart) and 1 C at 1.43 Å"}, "lowest_mixture_of_other_formulas": [{"formula": "NH3·H2O", "space_group": "Pbca", "share_of_atoms": 0.609, "formation_energy_eV_per_atom": -0.675}, {"formula": "C", "share_of_atoms": 0.391}], "energy_above_that_mixture_meV_per_atom": 228}, "measured": ["Measured at 100 K: a = 5.189 Å, b = 7.915 Å, c = 10.643 Å, α = 80.74°, β = 82.34° and γ = 88.94° (De et al., Chemical science, 2023; COD 1568221). The relaxed volume is 6.1% smaller. In the measured cell, the relaxed fractional coordinates put every atom but H within 0.16 Å of its measured place, and every H within 0.29 Å. A measured place of H is often rough, above all where it was found with X-rays, which hardly see H and put it too near the atom that it is bonded to.", "Measured: volume 9.30 Å³/atom (100 K, diffraction)."], "notes_on_the_results": {"notes": ["DFT reaches this structure both by itself and after a learned potential has taken the relaxation's first steps. No distortion of lower symmetry was looked for, except any that an order of spins or orbitals brings, so the crystal may be unstable against one.", "Its volume ends 6% smaller than in the measured structure from which it began. The calculation leaves out thermal and zero-point expansion.", "The strongest bonds, judged by their lengths, form separate C₁₈H₂₀O₄N₄ groups, and the shortest contact between those is H–O at 1.81 Å. Between atoms other than H it is O–N at 2.82 Å.", "No moments survive from a start with parallel spins.", "The band gap is indirect, from Γ to the zone-boundary point k = (0.5, 0, 0). The least direct gap lies at the zone-boundary point k = (0.5, −0.5, 0). Here k is in the reciprocal axes of the conventional cell."]}, "run_times": {"relaxation_and_ground_state": ["The learned potential PET-MAD, first guess at the structure, which DFT may not use (46 atoms): 56 s on 4 vCPUs (AMD EPYC).", "r²SCAN+rVV10 single point, 2 runs (46 atoms, 24 k-points, spin-polarised): 13 to 19 s each on 16 vCPUs (AMD EPYC).", "r²SCAN+rVV10 relaxation, 4 runs (46 atoms): from 14 s (24 k-points, 2 steps) to 36 s (24 k-points, 13 steps) on 16 vCPUs (AMD EPYC), summing to 1.7 min.", "r²SCAN+rVV10 single point with band energies, 2 runs (46 atoms, 24 k-points): 20 s (bands at 37 k-points) and 22 s (bands at 107 k-points) on 16 vCPUs (AMD EPYC).", "Together these used 50 vCPU-minutes."]}}